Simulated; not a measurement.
{"formula": "Cu2FeI4", "space_group": "I-42m", "property": "relaxed structure and formation energy", "method": {"name": "r²SCAN+U+rVV10 (U = 2.5 eV on Fe)", "program": "our DFT code", "known_error": "On oxides and halides with a U in our tests, it missed measured formation enthalpies by 0.03 eV per atom and volumes by 2% on average. Its competing phases and elements may have used any of our builds. Put on one zero, their energies agreed within 0.13 meV per atom in nine of ten, but about one magnetic run in fifty ended in another state."}, "notes": ["A learned potential took the relaxation's first steps, and DFT finished it. No distortion of lower symmetry was looked for, except any that an order of spins or orbitals brings, so the crystal may be unstable against one.", "The values with spin–orbit coupling rest on a further run, with no atom moved and the spins started along c. All the others leave it out. In our tests on six compounds, our DFT code and VASP differed by 0.01 eV per atom on average in the coupling's effect on the formation energy.", "The hull is built from a list of measured and predicted phases of these elements, in the same method. Most of those were relaxed by a learned potential and then loosely by DFT, which in a few left the potential's cell as it was.", "The energies of the metals with a U, and of O₂, F₂ and Cl₂, each have a shift that is fitted to measured formation enthalpies.", "The formation energy is relative to fcc Cu, Fe's fitted energy and solid I₂.", "Our list of phases has no other structure of this formula, so none was compared.", "r²SCAN binds monovalent Cu in halides too weakly against divalent Cu and the metal, by 0.3 to 0.5 eV for each Cu atom in our tests against measurement. So it makes the real CuCl, CuBr and CuI unstable, and halides with less Cu too stable.", "Its gap is called direct or indirect in the zone of the magnetic cell, which is twice as large as the crystal's primitive cell and folds its bands.", "In our tests on five chlorides and bromides, the gap in r²SCAN with a U was up to 1.5 eV too narrow.", "With spin–orbit coupling a gap in r²SCAN+U+rVV10 is usually too narrow, so it needn't be nearer the real one than the gap without.", "r²SCAN+U+rVV10 can choose the wrong magnetic order, or give one to a crystal that really has none."], "caution": "Some of these results are doubtful; see the notes after them.", "values": {"formation_energy_eV_per_atom": -0.266, "energy_above_hull_meV_per_atom": 30, "band_gap_eV": 1.47, "gap_is_direct": true, "least_direct_gap_eV": 1.47, "density_g_per_cm3": 5.32, "volume_Å3_per_atom": 30.78, "magnetic_order": "antiferromagnetic", "kind_of_order_is_decided_in_this_method": true, "net_moment_μB_per_formula_unit": 0.0, "formation_energy_with_spin_orbit_eV_per_atom": -0.249, "band_gap_with_spin_orbit_eV": 1.37, "dimensions_of_bonding": 3, "is_polar": false, "nearest_neighbours_Å": {"Cu–I": 2.6, "Fe–I": 2.66}, "neighbours": {"Cu": "4 I at 2.60 Å [CuI₄ tetrahedron]", "Fe": "4 I at 2.66 Å [FeI₄ tetrahedron]", "I": "2 Cu at 2.60 Å and 1 Fe at 2.66 Å"}, "lowest_mixture_of_other_formulas": [{"formula": "Cu4I5", "space_group": "I-4", "share_of_atoms": 0.514, "formation_energy_eV_per_atom": -0.215, "structure_is_from": "OQMD"}, {"formula": "FeI2", "space_group": "C2/m", "share_of_atoms": 0.429, "formation_energy_eV_per_atom": -0.431, "structure_is_from": "the Materials Project"}, {"formula": "Cu", "share_of_atoms": 0.057}], "energy_above_that_mixture_meV_per_atom": 30}, "structure": {"cell": {"a": 5.995, "c": 11.991}, "sites": [["Cu", "4d", 0, 0.5, 0.25], ["Fe", "2a", 0, 0, 0], ["I", "8i", 0.2412, 0.2412, 0.3748]], "relaxed_in": "r²SCAN+U+rVV10 (U = 2.5 eV on Fe)", "before_relaxation": {"source": "a calculated one, made by putting other elements into a structure from the Materials Project or the Crystallography Open Database and relaxing it with the learned potential PET-OMat", "space_group": "I-42m", "cell": {"a": 6.102, "c": 11.964}, "sites": [["Cu", "4d", 0, 0.5, 0.25], ["Fe", "2a", 0, 0, 0], ["I", "8i", 0.2494, 0.2494, 0.3751]]}}, "notes_on_the_results": {"notes": ["Through its 4 I, Cu shares corners with 4 Cu (Cu–I–Cu 109°) and 4 Fe. Through its 4 I, Fe shares corners with 8 Cu.", "Occupations of the d shells' natural orbitals, out of 1 for each spin, with U = 2.5 eV on Fe: Fe, majority 1.00 × 5 and minority 0.98, 0.12 × 2, 0.07, 0.06.", "The electrons with a U may settle in several states, and this is the lowest that a search found in this cell."]}, "run_times": {"relaxation_and_ground_state": ["Our DFT code, r²SCAN+U+rVV10 single point, 14 runs (spin-polarised): from 8 s (7 atoms, 75 k-points) to 1.9 min (14 atoms, 128 k-points) on 4 vCPUs, summing to 7.5 min.", "Our DFT code, r²SCAN+U+rVV10 search for the lowest filling of the orbitals, 2 runs (spin-polarised, light settings): 35 s (14 atoms, 9 k-points) and 49 s (7 atoms, 16 k-points) on 4 vCPUs (Intel Xeon).", "Our DFT code, r²SCAN+U+rVV10 relaxation (7 atoms, 75 k-points, spin-polarised, 5 steps): 20 s on 4 vCPUs (AMD EPYC 9R45).", "Our DFT code, r²SCAN+U+rVV10 single point (7 atoms, 32 k-points, light settings): 17 s on 4 vCPUs (AMD EPYC 9R45).", "Our DFT code, r²SCAN+U+rVV10 single point with band energies (14 atoms, 128 k-points, bands at 64 k-points, spin-polarised): 7.5 min on 4 vCPUs (Intel Xeon Platinum 8259CL).", "Our DFT code, r²SCAN+U+rVV10 single point with band energies (14 atoms, 128 k-points, bands at 6 k-points, spin-polarised): 4 s on one H100 GPU.", "Our DFT code, r²SCAN+U+rVV10 single point with band energies (14 atoms, 25 k-points, bands at 10 k-points, spin-polarised): 18 s on 16 vCPUs (Intel Xeon).", "Our DFT code, r²SCAN+U+rVV10+SOC single point with band energies, 2 runs (14 atoms, 25 k-points): 2.1 min (bands at 10 k-points) and 14 min (with a search for the band edges over many further k-points) on 16 vCPUs (AMD EPYC).", "Together these used 5.6 vCPU-hours and 4 s of an H100."]}}